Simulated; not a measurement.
{"material": "amorphous Si₂N₂O", "defect": "F in place of O", "method": "These results are calculated by density functional theory, in the hybrid HSE06 unless a key names another functional. The film is modelled by 6 periodic cells, with no surface, which were chosen from 32 for a low energy, a wide gap and few dangling bonds. First the learned potential PET-MAD-S 1.6 quenched 1 from the melt at about 60 K/ps, with springs to keep hot anions from pairing; learned NEP potentials quenched 5 from the melt at about 4 K/ps and a chosen density, with springs against gas molecules, and the learned PET-MAD-S 1.6 annealed those. r²SCAN then aged each by keeping whichever of over 100 local disturbances lowered it, and r²SCAN+rVV10 relaxed it to zero stress. Plain r²SCAN then relaxed its atoms once more. Each site is a random O atom of a cell. The film only relaxes about the defect, and isn't melted or annealed with it, so an impurity that was there during growth may be bonded otherwise. Our plane-wave PAW DFT code relaxed each charge at fixed volume and spin, first in r²SCAN (500 eV) from distorted starts and from the neighbouring charges' structures, and then in HSE06 (450 eV) from the best of those, at the k-point (¼, ¼, ¼), with Γ too for the band edges. Spin–orbit coupling and zero-point motion are left out. Charged cells have Kumagai and Oba's correction, and vertical levels that of Gake et al., both in our own code, with the film's dielectric constants from perturbation theory in r²SCAN, at Γ in one to three of its cells.", "known_error": "In our tests, mostly on vacancies, H and main-group guests in oxides and nitrides, a site's thermodynamic level in HSE06 moved by 0.05 eV in VASP at the same structures (root mean square), by 0.2 in a cell four times as large, and by 0.2 with 60% more starts, which moved a mean of six sites by 0.1. Most hardly moved, and a few by 1 eV or more. Those starts moved HSE06's vertical levels by 0.4 eV, and formation energies in both HSE06 and r²SCAN by 0.2, apart from two sites in Si₃N₄. Where we compared them, HSE06's gaps of such cells lay from about 1.5 eV under measured ones (SiO₂ and AlN) to about 1 over (Nb₂O₅), so whether a level near an edge is in a real film's gap isn't settled.", "check_against_measurements": "We found no measured level of an identified defect in an amorphous nitride. In HSE06, eleven vertical levels in amorphous oxides were 0.9 eV from measured absorption, photoemission and detrapping energies (root mean square), which misses our bar of 0.6, though an absorption also has the attraction that these leave out. The error in a change was 1.2 eV, against 2.1 for predicting none. HSE06's thermodynamic levels in two silicate glasses failed against redox potentials in melts: under 80% of pairs were in order, and changes were worse than predicting none. A melt compensates each charge and these cells don't, and the errors follow the defect's charge, by about 1 eV for each unit.", "warnings": [], "definitions": "A level is the Fermi level at which two relaxed charges are equal in energy, whatever barrier lies between them. A vertical level keeps the atoms of its first charge, and has no attraction between electron and hole. Each method's edges are its own highest filled and lowest empty levels of the same cell with nothing added. They can be tail states, and they and the film's own traps can lie on the miscoordinated atoms that a fast quench leaves. U is the level at which a charge gains an electron less that at which it loses one. It is given only at sites where every carrier is on or beside the defect, so its mean needn't be the difference of the mean levels. A carrier counts as spread if under about half of it lies in a sphere of 15 atoms' volume. So small a cell can't hold a shallow, hydrogen-like state. A state with no unpaired electron is spin-restricted. Each method has its own state of each charge, which is the lowest that it found, except that one with a spread carrier has to be 0.7 eV lower to count, and one with a carrier trapped elsewhere 0.5 eV. Charges that weren't tried can be lower, as the film itself can trap further carriers. A bond is any contact within 0.45 Å of the covalent radii's sum that no third atom bridges at over 80°. Formation energies have the Fermi level at the method's own valence edge, and exchange atoms with F₂ molecules and O₂ molecules. They leave out what the glass itself gained, where undoing the defect shows a gain. An atom's spin or share is that in its Voronoi cell.", "charges_tried": ["+1", "0", "−1"], "site": "3 of 6", "place_angstrom": [8.78, 5.78, 3.1], "bonds_of_the_O_that_was_there_in_r2scan": "Si at 1.65, Si at 1.67 Å", "the_host_cells_atoms_by_number_of_bonds_in_r2scan": {"N": {"2": 1, "3": 42, "4": 1}, "O": {"2": 22}, "Si": {"4": 44}}, "structure_before_relaxing_made_from_the_r2scan_host": {"lattice_angstrom": [[10.882, 0.043, 0.028], [0.043, 10.531, -0.112], [0.028, -0.112, 10.928]], "positions_angstrom": {"N1": [3.54, 1.75, 7.59], "N2": [4.37, 1.35, 4.31], "N3": [6.91, 5.54, 5.62], "N4": [8.77, 7.48, 9.7], "N5": [7.25, 0.51, 3.97], "N6": [9.35, 7.92, 1.51], "N7": [2.83, 6.59, 3.69], "N8": [6.58, 8.0, 3.61], "N9": [4.87, 3.47, 5.88], "N10": [1.33, 0.74, 10.61], "N11": [2.66, 8.43, 6.0], "N12": [3.5, 10.51, 1.54], "N13": [9.22, 5.3, 0.28], "N14": [0.47, 10.29, 5.78], "N15": [8.69, 10.05, 10.65], "N16": [6.85, 6.48, 1.31], "N17": [10.92, 7.11, 3.71], "N18": [3.89, 5.09, 1.37], "N19": [2.04, 6.16, 10.32], "N20": [1.95, 9.88, 8.11], "N21": [6.34, 1.31, 6.62], "N22": [5.47, 5.63, 9.98], "N23": [1.88, 7.98, 1.6], "N24": [10.77, 5.55, 8.6], "N25": [2.93, 4.0, 3.85], "N26": [4.69, 7.68, 1.34], "N27": [8.09, 1.67, 8.77], "N28": [4.8, 7.43, 5.56], "N29": [6.72, 2.89, 4.08], "N30": [7.58, 9.65, 8.17], "N31": [2.05, 2.85, 5.73], "N32": [10.25, -0.04, 8.55], "N33": [5.35, 5.42, 3.75], "N34": [8.02, 5.11, 8.52], "N35": [9.54, 5.86, 6.01], "N36": [0.86, 2.49, 1.92], "N37": [0.3, 8.65, 10.29], "N38": [3.69, 9.12, 3.49], "N39": [1.55, 3.73, 10.6], "N40": [7.3, 3.44, 10.73], "N41": [10.88, 4.27, 4.09], "N42": [4.73, 9.72, 7.41], "N43": [5.84, 3.13, 8.7], "N44": [8.96, 3.05, 2.29], "O45": [6.29, 0.71, 10.39], "O46": [0.34, 7.77, 7.07], "O47": [1.95, 0.72, 3.89], "O48": [6.03, 8.27, 9.91], "O49": [2.86, 8.91, 10.51], "O50": [10.34, 1.63, 4.09], "O51": [3.95, 7.26, 8.25], "O52": [1.28, 5.48, 6.0], "O53": [9.19, 1.22, 6.46], "O54": [0.64, 2.01, 7.7], "O55": [7.22, 1.41, 1.57], "O56": [8.95, 8.87, 4.18], "O57": [8.04, 3.49, 6.53], "O58": [10.03, 2.57, 10.71], "O59": [1.28, 5.42, 1.89], "O60": [6.84, 9.31, 5.75], "O61": [6.55, 7.17, 7.9], "O62": [6.74, 9.43, 1.44], "O63": [3.84, 0.51, 9.84], "O64": [0.08, 9.72, 2.98], "O65": [2.2, 4.15, 8.12], "Si66": [9.97, 5.73, 4.25], "Si67": [1.35, 4.88, 9.32], "Si68": [1.69, 7.78, 10.83], "Si69": [1.44, 6.79, 2.74], "Si70": [4.1, 8.18, 6.9], "Si71": [7.39, 8.16, 8.93], "Si72": [6.05, 1.45, 4.75], "Si73": [6.26, 7.97, 1.94], "Si74": [8.14, 5.13, 6.73], "Si75": [8.88, 3.58, 0.58], "Si76": [2.27, 5.05, 0.65], "Si77": [10.57, 2.9, 3.01], "Si78": [2.83, 0.15, 0.1], "Si79": [5.19, 6.1, 0.76], "Si80": [2.08, 2.7, 7.38], "Si81": [3.43, 8.73, 1.81], "Si82": [6.05, 4.27, 4.82], "Si83": [6.04, 6.73, 4.68], "Si84": [7.97, 2.02, 7.12], "Si85": [0.76, 10.09, 9.39], "Si86": [3.78, 5.25, 3.12], "Si87": [1.28, 9.05, 6.69], "Si88": [0.08, 6.16, 6.92], "Si89": [3.43, 7.88, 4.6], "Si90": [3.47, 0.17, 8.29], "Si91": [5.33, 7.04, 9.05], "Si92": [7.73, 2.02, 2.98], "Si93": [10.62, 0.82, 7.11], "Si94": [6.78, 2.12, 9.77], "Si95": [1.5, 4.24, 4.89], "Si96": [6.36, 10.09, 7.05], "Si97": [6.67, 4.49, 9.46], "Si98": [7.17, 0.12, 0.64], "Si99": [3.39, 0.25, 3.37], "Si100": [0.43, 0.3, 4.22], "Si101": [3.54, 2.79, 4.89], "Si102": [10.03, 8.44, 3.06], "Si103": [8.55, 6.32, 1.54], "Si104": [0.7, 2.42, 0.31], "Si105": [5.05, 2.54, 7.3], "Si106": [9.27, 5.8, 9.52], "Si107": [8.68, 0.1, 9.11], "Si108": [9.56, 8.53, 10.86], "Si109": [7.42, 9.37, 4.25], "F110": [8.78, 5.78, 3.1]}}, "gap_in_hse06_ev": 4.23, "gap_in_r2scan_ev": 3.28, "levels": [{"charges": "+1/0", "above_valence_edge_in_hse06_ev": 2.51, "below_conduction_edge_in_hse06_ev": 1.72, "above_valence_edge_in_r2scan_ev": 1.76, "notes_on_hse06": ["Here the spin changes on the atoms beside the F, and hardly on the F itself."]}, {"charges": "0/−1", "above_valence_edge_in_hse06_ev": 1.67, "below_conduction_edge_in_hse06_ev": 2.57, "above_valence_edge_in_r2scan_ev": 0.78, "notes_on_hse06": ["Here a carrier lies mainly on the film's atoms beyond the defect's first neighbours at charge −1, in a trap that the film has anyway or that the defect made."]}, {"charges": "+1/−1", "above_valence_edge_in_hse06_ev": 2.09, "below_conduction_edge_in_hse06_ev": 2.14, "above_valence_edge_in_r2scan_ev": 1.27, "notes_on_hse06": ["Here a carrier lies mainly on the film's atoms beyond the defect's first neighbours at charge −1, in a trap that the film has anyway or that the defect made."]}], "vertical_levels": [{"from_charge": "0", "to_charge": "+1", "above_valence_edge_in_hse06_ev": 0.52, "below_conduction_edge_in_hse06_ev": 3.72}, {"from_charge": "0", "to_charge": "−1", "above_valence_edge_in_hse06_ev": 4.34, "below_conduction_edge_in_hse06_ev": -0.1, "notes_on_hse06": ["Here it lies within the conduction band."]}], "states_in_hse06": [{"charge": "+1", "unpaired_electrons": 0, "lowest_of_the_charges_tried_at_fermi_levels": "below 2.09 eV", "formation_energy_in_hse06_ev": -0.4, "formation_energy_in_r2scan_ev": 0.34, "correction_included_in_hse06_ev": 0.21, "bonds_of_the_added_F": "Si at 1.60 Å", "other_minima": [{"uncorrected_energy_over_this_in_hse06_ev": 0.27, "unpaired_electrons": 0}], "unpaired_electrons_tried_in_either_method": [0], "starts": {"HSE06": 2, "r²SCAN": 8}, "largest_force_ev_per_angstrom": 0.007, "relaxed_positions_of_atoms_that_moved_over_0.15_angstrom": {"N4": [8.67, 7.39, 9.94], "Si103": [8.41, 6.67, 0.78], "F110": [8.67, 5.65, 3.51]}}, {"charge": "0", "unpaired_electrons": 1, "carriers": "on or beside the defect", "formation_energy_in_hse06_ev": 2.11, "formation_energy_in_r2scan_ev": 2.1, "bonds_of_the_added_F": "Si at 1.58 Å", "atoms_with_most_spin": [{"atom": "Si103", "spin": 0.57, "from_the_added_atom_angstrom": 2.6, "bonds": "N at 1.74, N at 1.75, N at 1.81 Å"}, {"atom": "F110", "spin": 0.11}], "unpaired_electrons_tried_in_either_method": [1], "starts": {"HSE06": 1, "r²SCAN": 14}, "largest_force_ev_per_angstrom": 0.021, "relaxed_positions_of_atoms_that_moved_over_0.15_angstrom": {"N17": [10.79, 6.99, 3.65], "Si66": [10.01, 5.63, 4.44], "Si103": [8.55, 6.34, 1.36], "F110": [8.58, 5.41, 3.8]}}, {"charge": "−1", "unpaired_electrons": 0, "carriers": "some trapped elsewhere in the film", "lowest_of_the_charges_tried_at_fermi_levels": "above 2.09 eV", "formation_energy_in_hse06_ev": 3.78, "formation_energy_in_r2scan_ev": 2.89, "correction_included_in_hse06_ev": 0.4, "bonds_of_the_added_F": "Si at 1.60 Å", "trapped_pairs": [{"what": "a pair of electrons", "mainly_on": [{"atom": "Si66", "share": 0.16, "from_the_added_atom_angstrom": 5.1, "bonds": "N at 1.74, N at 1.78, N at 1.89 Å"}, {"atom": "Si103", "share": 0.13, "from_the_added_atom_angstrom": 4.0, "bonds": "N at 1.76, N at 1.79, N at 1.80 Å"}, {"atom": "N17", "share": 0.1, "from_the_added_atom_angstrom": 6.5, "bonds": "Si at 1.72, Si at 1.73, Si at 1.78 Å"}]}], "unpaired_electrons_tried_in_either_method": [0, 2], "starts": {"HSE06": 1, "r²SCAN": 21}, "largest_force_ev_per_angstrom": 0.034, "relaxed_positions_of_atoms_that_moved_over_0.15_angstrom": {"N5": [6.6, 0.01, 4.01], "N8": [6.64, 7.77, 3.67], "N13": [9.34, 5.41, 0.2], "N29": [6.83, 2.76, 4.22], "N30": [7.49, 9.69, 8.33], "N33": [5.32, 5.27, 3.8], "N40": [7.45, 3.51, 10.63], "N44": [8.9, 3.44, 2.18], "O45": [6.45, 0.88, 10.77], "O55": [7.78, 1.17, 2.01], "O60": [7.04, 9.02, 5.99], "O62": [6.86, 9.33, 1.43], "Si66": [9.88, 5.78, 4.11], "Si72": [5.99, 1.31, 4.69], "Si75": [8.99, 3.73, 0.44], "Si82": [6.03, 4.14, 4.9], "Si83": [6.0, 6.59, 4.72], "Si92": [7.45, 2.63, 2.62], "Si98": [7.39, 0.12, 0.87], "Si109": [7.31, 9.17, 4.4], "F110": [6.15, 3.15, 1.84]}}]}